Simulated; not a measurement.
{"formula": "AgCrIO6", "space_group": "P-31c", "property": "orbital make-up of the electronic states", "method": {"name": "r²SCAN, with Löwdin's projections of the states", "program": "our DFT code", "known_error": "In our tests on 61 crystals, our DFT code and VASP agreed within 0.05 eV on a centre and 1 point on a share nine times in ten, but another choice of orbitals often changes a share by 10 to 60% of itself, and typically moves a centre by 0.1 eV, or by 0.3 for an early metal's d and 0.7 for a metal's p."}, "notes": ["Our DFT code projects the states on free atoms' orbitals, made orthogonal by Löwdin's method, and our own script averages over energy, so counts and shares are approximate.", "A shell's centre is the mean energy of the middle 80% of its filled states, over all its element's atoms, and its marks are the means around their 10% and 90% points. Its count includes its share of the bonds, so a formally empty shell has one too.", "What a shell has below the lowest energy that is counted, as in the 2s bands of N, O and F, is left out, so its count can be short.", "Energies are from the Fermi level, and states are counted down to −12 eV. A shell may have gaps between its marks, so its centre is a mean and needn't be a level. Weight in a distant band can pull a mark far out, and the centre too.", "Densities of states are of both spins, and are converged to about 5%, except beside narrow peaks and in dips. Those at the Fermi level are averaged over about 0.1 eV, so beside a steep edge they take in its tail.", "The rest of the states lies in shells that aren't named, such as most elements' outer s, or in no orbital, as between the atoms. Most metals' empty p shells aren't projected on, so their neighbours' counts and shares take in part of that weight.", "These states are calculated without spin–orbit coupling, which would split I 5p.", "The remaining notes are on the crystal's structure and ground state.", "Without a U, r²SCAN can turn an insulating oxide or halide with moments into a metal.", "r²SCAN can give a metal moments that are too large, or that the real one lacks, and can choose the wrong order."], "caution": "The crystal's structure or ground state is in some doubt; see the notes after the results.", "values": {"filled_shells": {"Ag 4d": {"electrons_per_atom": 9.6, "centre_eV": -2.02, "lower_mark_eV": -4.1, "upper_mark_eV": -0.7}, "Cr 3d": {"electrons_per_atom": 4.0, "centre_eV": -2.69, "lower_mark_eV": -6.1, "upper_mark_eV": -0.3}, "I 5p": {"electrons_per_atom": 1.5, "centre_eV": -7.45, "lower_mark_eV": -7.7, "upper_mark_eV": -5.1}, "O 2p": {"electrons_per_atom": 4.8, "centre_eV": -3.83, "lower_mark_eV": -6.9, "upper_mark_eV": -1.6}}, "states_at_the_fermi_level_per_eV_per_atom": 0.25, "mean_states_per_eV_per_atom_in_ranges_from_the_fermi_level": {"−1.5 to 0 eV": 0.5, "−0.3 to 0 eV": 0.34, "0 to 0.3 eV": 0.26, "0 to 1.5 eV": 0.08}, "shares_at_the_fermi_level_percent": {"Cr 3d": 36, "O 2p": 35, "Ag 4d": 23, "I 5p": 1, "the rest": 4}, "states_at_the_fermi_level_per_eV_per_atom_of_its_element": {"Ag 4d": 0.51, "Cr 3d": 0.8, "I 5p": 0.026, "O 2p": 0.13}}, "structure": {"cell": {"a": 5.088, "c": 9.877}, "sites": [["Ag", "2b", 0, 0, 0], ["Cr", "2c", "1/3", "2/3", 0.25], ["I", "2d", "2/3", "1/3", 0.25], ["O", "12i", 0.0057, 0.3799, 0.6424]], "relaxed_in": "r²SCAN", "starting_structure": "a calculated one from the Alexandria database"}, "ground_state": {"method": "r²SCAN", "program": "our DFT code", "energy_above_hull_meV_per_atom": 66, "magnetic_order": "ferromagnetic"}, "notes_on_the_results": {"notes": ["Within 1.5 eV of the Fermi level the density of states, per eV and atom and averaged over about 0.1 eV, is highest (0.71) at −0.55 eV. It stays above half of that from −1.13 to −0.18 eV. Unaveraged, it is under 0.002, as in a gap or a very light band, from about +0.48 to +1.13 eV.", "The remaining notes are on the crystal's structure and ground state.", "A distortion to a lower symmetry strains the crystal by up to 2.1% and shifts atoms by up to 0.10 Å, which is averaged out in the structure that is given."]}, "run_times": {"this_property": ["Our DFT code, r²SCAN single point with density of states (18 atoms, 256 k-points, 1,575-point k-mesh for the density of states, spin-polarised): 3.1 min on 16 vCPUs (Intel Xeon)."]}}